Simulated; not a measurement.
{"formula": "Pd7CuAg4", "space_group": "P-3m1", "property": "Bader charges", "method": {"name": "r²SCAN, with Bader's analysis of the density", "program": "our DFT code", "known_error": "In our tests on over 100 crystals, our DFT code's and VASP's mean charges of an element differed by 0.01 e in the median, and by about 0.3 e at most, in perchlorates, where our DFT code's match a calculation with all the electrons."}, "notes": ["Sites are numbered by element in the order of the structure's list, and are given only where an element's atoms differ by 0.05 e or more.", "A Bader charge is not an oxidation state: in a salt it's usually smaller, and in an alloy it also counts how the atoms share the space.", "Our own script averages the atoms' charges, and gives any maximum of the density on a bond between two like atoms of a non-metal or metalloid to those atoms.", "Electrons between the atoms, as in an electride, count as an atom's unless the density has a maximum there."], "values": {"mean_charges_e": {"Pd": -0.1, "Cu": 0.25, "Ag": 0.12}, "charges_of_unlike_sites_e": {"Pd1": -0.12, "Pd2": -0.06, "Pd3": -0.06, "Pd4": -0.18}, "mean_basin_volumes_Å3": {"Pd": 15.9, "Cu": 11.8, "Ag": 15.4}}, "structure": {"cell": {"a": 2.793, "c": 27.27}, "sites": [["Pd", "1a", 0, 0, 0], ["Pd", "2c", 0, 0, 0.254], ["Pd", "2d", "1/3", "2/3", 0.1707], ["Pd", "2d", "1/3", "2/3", 0.4252], ["Cu", "1b", 0, 0, 0.5], ["Ag", "2d", "1/3", "2/3", 0.6608], ["Ag", "2d", "1/3", "2/3", 0.9145]], "relaxed_in": "r²SCAN", "starting_structure": "a calculated one from the Alexandria database"}, "ground_state": {"method": "r²SCAN", "program": "our DFT code", "energy_above_hull_meV_per_atom": 18, "magnetic_order": "none"}, "run_times": {"this_property": ["Our DFT code, r²SCAN single point with Bader charges (12 atoms, 648 k-points): 61 s on 4 vCPUs (Intel Xeon)."]}}